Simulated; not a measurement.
{"formula": "ScRuGa", "space_group": "P-62m", "property": "relaxed structure and formation energy", "method": {"name": "r²SCAN", "program": "dft", "known_error": "On alloys and other crystals with few anions or none in our tests, it missed measured formation enthalpies by 0.05 eV per atom and volumes by 1.5% on average. Its competing phases and elements may have used any of our builds. Put on one zero, their energies agreed within 0.13 meV per atom in nine of ten, but about one magnetic run in fifty ended in another state."}, "notes": ["A learned potential took the relaxation's first steps, and DFT finished it. No distortion of lower symmetry was looked for, except any that an order of spins or orbitals brings, so the crystal may be unstable against one.", "The hull is built from a list of measured and predicted phases of these elements, in the same method. Most of those were relaxed by a learned potential and then loosely by DFT, which in a few left the potential's cell as it was.", "In our tests the cohesive energies of 22 transition metals missed by 0.4 eV per atom on average, and a compound carries its elements' errors in proportion.", "The states at the Fermi level are averaged over about 0.1 eV.", "A label such as Ru1 counts that element's sites, in the structure's order.", "The formation energy is relative to hcp Sc (ferromagnetic in r²SCAN, unlike the real metal; the moments lower that metal by about 40 meV per Sc atom), hcp Ru and α-Ga."], "values": {"formation_energy_eV_per_atom": -0.601, "energy_above_hull_meV_per_atom": 64, "cohesive_energy_eV_per_atom": 4.99, "band_gap_eV": 0.0, "states_at_fermi_level_per_eV_per_atom": 0.66, "unenhanced_sommerfeld_coefficient_mJ_per_K2_per_mol_of_atoms": 1.56, "density_g_per_cm3": 7.26, "volume_Å3_per_atom": 16.45, "magnetic_order": "none", "dimensions_of_bonding": 3, "is_polar": false, "nearest_neighbours_Å": {"Ru–Ga": 2.6, "Sc–Ru": 2.78}, "neighbours": {"Sc": "5 Ru (4 at 2.78 and 1 at 2.79 Å), 6 Ga (2 at 2.92 and 4 at 2.98 Å) and 2 Sc at 3.29 Å", "Ru1": "6 Ga at 2.60 Å and 3 Sc at 2.79 Å", "Ru2": "3 Ga at 2.62 Å, 6 Sc at 2.78 Å and 2 Ru at 3.29 Å", "Ga": "4 Ru (2 at 2.60 and 2 at 2.62 Å), 6 Sc (2 at 2.92 and 4 at 2.98 Å) and 2 Ga at 3.29 Å"}, "lowest_mixture_of_other_formulas": [{"formula": "Sc6Ru5Ga7", "space_group": "P6_3/mcm", "share_of_atoms": 0.692, "formation_energy_eV_per_atom": -0.683, "structure_is_by_analogy": true}, {"formula": "Sc6Ru5Ga", "space_group": "Immm", "share_of_atoms": 0.154, "formation_energy_eV_per_atom": -0.641, "structure_is_from": "Alexandria"}, {"formula": "ScRu3Ga2", "space_group": "P-3m1", "share_of_atoms": 0.154, "formation_energy_eV_per_atom": -0.488, "structure_is_by_analogy": true}], "energy_above_that_mixture_meV_per_atom": 46}, "structure": {"cell": {"a": 7.213, "c": 3.285}, "sites": [["Sc", "3f", 0.3862, 0, 0], ["Ru", "1a", 0, 0, 0], ["Ru", "2d", "1/3", "2/3", 0.5], ["Ga", "3g", 0.7207, 0, 0.5]], "relaxed_in": "r²SCAN", "before_relaxation": {"source": "a calculated one from the Open Quantum Materials Database", "space_group": "P-62m", "cell": {"a": 7.278, "c": 3.279}, "sites": [["Sc", "3f", 0.3838, 0, 0], ["Ru", "1a", 0, 0, 0], ["Ru", "2d", "1/3", "2/3", 0.5], ["Ga", "3g", 0.7183, 0, 0.5]]}}, "notes_on_the_results": {"notes": ["The crystal lies 64 meV per atom above another structure of this formula, one built by analogy with a form of ScRuSi, in space group P-62m too but with its atoms arranged differently. That structure has a formation energy of −0.665 eV per atom and 16.2 Å³ per atom, and is listed with 9 atoms in its primitive cell. On its own mesh of k-points, that structure's gap is zero in r²SCAN.", "No lower state came from starting with parallel or opposed spins."]}, "run_times": {"relaxation_and_ground_state": ["The learned potential PET-MAD, first guess at the structure, which DFT may not use (9 atoms): 11 s on 4 vCPUs (AMD EPYC).", "r²SCAN single point, 10 runs (9 atoms): from 7 s (275 k-points, light settings) to 42 s (275 k-points, spin-polarised, light settings) on 4 vCPUs, summing to 2.8 min.", "r²SCAN single point, 3 runs (18 atoms, spin-polarised, light settings): from 18 s to 46 s (both of those: 150 k-points) on 16 vCPUs (Intel Xeon), summing to 1.7 min.", "r²SCAN relaxation (9 atoms, 297 k-points, 5 steps): 48 s on 4 vCPUs (Intel Xeon).", "r²SCAN relaxation (9 atoms, 735 k-points, 4 steps): 20 s on 16 vCPUs (Intel Xeon).", "r²SCAN single point with band energies (9 atoms, 432 k-points, bands at 144 k-points): 17 s on 16 vCPUs (Intel Xeon).", "Together these used 51 vCPU-minutes."]}}